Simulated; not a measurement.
{"subject": "A step of wet etching: the Ti–O bond of TiF₃–OTi(OH)₃, attacked in water by water, with 3 further water molecules", "context": "The cluster is a free molecule that stands for one site of TiO₂, with no lattice to hold it. A metal starts with at most four neighbours here, fewer than it has in many solids, and so may react far more easily than its film. Its levels include its uptake of water, which is taken to be fast, so they aren't like for like with a nonmetal's. It can take up only the case's own few waters, which it shares with any second metal, so it may still have too few. The etchant is met in rinses and every aqueous bath. Clusters and etchants are crossed systematically, so this needn't be a workable etch, and one step's rate isn't a film's etch rate.", "cluster_smiles": "[OH][Ti]([OH])([OH])[O:2][Ti:1]([F])([F])[F]", "etchant_smiles": "[OH2:3]", "numbered_atoms": "1 is the centre, 2 leaves it, and 3 or an atom like it attacks. Protons on N, O, S and halogens are free to move, so the names are of the starting forms.", "total_charge": 0, "method": {"search": "A learned potential (OrbMol-v2), with a correction for the solvent that we fitted to DFT, searched at random for the complexes, intermediates and saddles, with protons passing directly or by way of the other molecules. It kept only paths on which the named etchant breaks the named bond, though a water may bind the centre too, and which leave the cluster's other bonds whole. So an attack by another of the molecules, on another bond or on a capping group may be faster. It also left out structures with a further bridge to a metal, which can be much lower. Most of that search ran on a quicker network that we taught to copy the potential, which then refined the lowest. A second search tried more of the waters on each metal, and other ways of sharing them and their protons, at the minima and saddles of the likelier paths, and a third did so again at those that then seemed to decide the barrier. DFT converged those that seemed clearly lower, and ωB97M-V chose among them. B3LYP-D4 binds each of a metal's ligands about 10 kJ/mol more weakly than ωB97M-V. That, and its liking for H₃O⁺, were then allowed for in choosing those forms, the paths and the side wells. All structures are closed shells, so no path by way of radicals, or of the solid's own electrons and holes, was searched.", "structures_and_vibrations": "B3LYP-D4 in PySCF, in a C-PCM continuum of water with SMD's radii (but at least 2 Å for metals), then converged the lowest candidates, followed each saddle downhill to both its ends by relaxations in short steps, and gave the vibrations, by differences of its forces. Its basis is def2-SVP on H to F, and def2-TZVP on heavier atoms without the main groups' f functions, with diffuse functions on N, chalcogens and halogens. Every structure, vibration and energy here is from DFT or beyond. ", "energies": "Final energies are single points by PySCF, in the def2-TZVPD basis with density fitting, in SMD's continuum of water at 25 °C, with SMD18's radii for Br and I and at least 2 Å for each metal. Elements past Kr have def2's scalar-relativistic core potentials, and there is no other relativity, no spin–orbit coupling and no counterpoise correction. The second continuum is C-PCM, with 1.2 times the van der Waals radii (1.32 Å for H, and at least 2.4 Å for metals) and no surface tensions. The values in a vacuum are on the same structures. There most ions with two or more negative charges don't bind their last electrons, which only the basis holds in. CCSD(T) is a composite estimate of its basis limit in a vacuum, with ωB97M-V's solvation energy added: Hartree–Fock in quadruple zeta, MP2's correlation extrapolated from triple and quadruple zeta (both by PySCF), and Psi4's DLPNO-CCSD(T) less its local MP2 in triple zeta, with its normal cut-offs, but for a tight one on pairs and looser ones on triples. The bases are jun-cc-pV(n+d)Z for H, B to F and Al to Cl, cc-pwCVnZ for the d block, and aug-cc-pwCVnZ less its highest diffuse shell for the heavier p block, with core potentials from Cu on. The d block's outer cores and the heavier p block's d shells are correlated, and other cores are frozen. On 14 small reactions of ours, the local approximation was 0.014 eV (0.6% of their mean size) from canonical CCSD(T) on average, and at most 0.04 eV (3%), and bound every complex a little too weakly.", "charges_and_bond_orders": "Charges, Wiberg's bond orders (both in intrinsic atomic orbitals) and frontier levels are ωB97M-V's in SMD. Atoms are numbered by their lines in that point's own structure, and angles are in degrees.", "free_energies": "A free energy adds to each method's energy the zero-point and thermal terms of a rigid rotor and harmonic oscillator, with Grimme's free-rotor entropy for soft modes, at 1 mol/L. Each state is the lowest arrangement that was found for it, with no symmetry number or entropy of conformers, so values are for one bond. Changes of conformer and of hydrogen bonds, the moves of protons away from an intermediate's centre or within the reactants' and products' complexes, and a metal's uptake of water are all taken to be fast.", "barriers_and_rates": "The barrier is the largest rise in free energy along the path, from the separate reactants, their complex, or any intermediate that is reached before that rise's top. B3LYP-D4, with estimated thermal terms, judges which minima off the path are so reached. But where such a minimum seemed deep enough to raise the barrier, and its way in lay within about 30 kJ/mol of that top, ωB97M-V at 25 °C settles it for all methods. Every method's barrier is along the path that is lowest by ωB97M-V, which needn't be its own lowest. Rates are Eyring's, with no tunnelling or recrossing. The continuum is that of pure water at 25 °C at every temperature, which is a rough stand-in for a hot or concentrated bath, and its own entropy is counted in the energy. Bringing molecules together costs a gas's entropy here, so a barrier from the separate reactants probably grows too fast with temperature, by roughly 15 kJ/mol in 100 K, and these rates give no reliable activation energy."}, "known_errors": "These calculations missed their check against measurements, in every method. On 31 measured rates of molecules in water, ωB97M-V's barriers are 13 kJ/mol (17%) off on average, which is over a hundredfold in rate. It orders 49 of 53 clearly different pairs of molecules' rates rightly, but its differences are about as far off as the measured ones are large. Against 19 etch rates of Si, Ge and their compounds, each taken as one site's barrier, it's 27 kJ/mol (30%) off, and orders only 16 of 21 clear pairs rightly, so it doesn't predict selectivities. Its 22 activation energies are 30 kJ/mol (51%) too low on average. No molecule tested an oxidation, fluoride's attack on Si, or any bond of Si or Ge but Si–O, and nothing tested HfO₂, ZrO₂, a low-k film or any III–V compound but AlN. For metals, ωB97M-V's barriers are 15 kJ/mol (29%) too low on average for eight exchanges on dissolved Al and Ga. Against nine etch rates of metals' oxides they are 44 (54%) too low, and order only 8 of 14 clear pairs rightly. In our own tests, three new searches in place of the one, with an earlier and less thorough way of following them up, moved 102 barriers by 4 kJ/mol (6%) on average, 13 of them by over 10, and by at most 26. Converging and vibrating the structures again in a triple-zeta basis on every atom moved 21 smaller cases' barriers by 1.2 kJ/mol (1.4%) on average, and by at most 4. The forces leave out the grid's response. Adding it, on a finer grid, moved 34 structures' free energies by 0.3 kJ/mol on average (0.4% of a typical barrier), and by at most 3.", "separate_reactants": {"about": "The zero of every level is the cluster alone at 1 mol/L, and the etchant together with its waters at 13.8 mol/L, which is pure water's 55.3 shared among such clusters, each in the continuum. Its metal has taken up no more water there, so the other levels include any that it then binds.", "cluster": {"centre": "Ti6", "centre's_charge": 1.69, "centre's_neighbours": [{"atoms": "Ti6–O5", "group": "O(Ti), which leaves", "length_ang": 1.74, "bond_order": 1.2, "charge": -0.71, "hydrogen_bonds_accepted": 0}, {"atoms": "Ti6–F7", "group": "F", "length_ang": 1.788, "bond_order": 0.81, "charge": -0.5, "hydrogen_bonds_accepted": 0, "angle_from_the_leaving_atom": 109}, {"atoms": "Ti6–F8", "group": "F", "length_ang": 1.787, "bond_order": 0.81, "charge": -0.5, "hydrogen_bonds_accepted": 0, "angle_from_the_leaving_atom": 109}, {"atoms": "Ti6–F9", "group": "F", "length_ang": 1.787, "bond_order": 0.81, "charge": -0.5, "hydrogen_bonds_accepted": 0, "angle_from_the_leaving_atom": 109}], "highest_filled_eV": -11.75, "lowest_empty_eV": 0.03}, "etchant_with_its_waters": {"molecules": "4 H₂O", "highest_filled_eV": -11.552}}, "mechanism": "hydrolysis, in which the metal's uptake of water isn't counted as a step of its own", "lowest_path_found": [{"point": "the reactants' complex", "molecules": "Ti₂H₁₁O₈F₃", "free_energy_at_25_C_kJ_per_mol": {"ωB97M-V": -53.2, "PBE0-D3(BJ)": -28.5, "r²SCAN-D4": -53.3, "LC-ωPBE-D3(BJ)": -38.2, "ωB97M-V in C-PCM": -66.8}, "energy_without_thermal_terms_by_ωB97M-V_kJ_per_mol": -115.4, "centre": "Ti6", "centre's_charge": 1.55, "centre's_neighbours": [{"atoms": "Ti6–O5", "group": "O(Ti), which leaves", "length_ang": 1.74, "bond_order": 1.3, "charge": -0.7, "hydrogen_bonds_accepted": 0}, {"atoms": "Ti6–F7", "group": "F", "length_ang": 1.896, "bond_order": 0.57, "charge": -0.58, "hydrogen_bonds_accepted": 1, "angle_from_the_leaving_atom": 97}, {"atoms": "Ti6–F8", "group": "F", "length_ang": 1.835, "bond_order": 0.73, "charge": -0.54, "hydrogen_bonds_accepted": 0, "angle_from_the_leaving_atom": 102}, {"atoms": "Ti6–F9", "group": "F", "length_ang": 1.851, "bond_order": 0.68, "charge": -0.57, "hydrogen_bonds_accepted": 0, "angle_from_the_leaving_atom": 102}, {"atoms": "Ti6–O10", "group": "OH₂", "length_ang": 2.185, "bond_order": 0.3, "charge": -0.74, "hydrogen_bonds_accepted": 0, "angle_from_the_leaving_atom": 89}, {"atoms": "Ti6–O12", "group": "OH₂", "length_ang": 2.307, "bond_order": 0.21, "charge": -0.73, "hydrogen_bonds_accepted": 0, "angle_from_the_leaving_atom": 170}], "imaginary_modes_counted_as_real_per_cm": ["43i"]}, {"point": "saddle 1", "what": "Between the two ends of its descents, Ti6–O5 breaks.", "unstable_mode_per_cm": "88i", "that_mode_mostly_changes": ["O5–Ti6"], "free_energy_at_25_C_kJ_per_mol": {"ωB97M-V": -4.7, "PBE0-D3(BJ)": 17.7, "r²SCAN-D4": -6.0, "LC-ωPBE-D3(BJ)": 9.2, "ωB97M-V in C-PCM": -13.6}, "energy_without_thermal_terms_by_ωB97M-V_kJ_per_mol": -64.9, "centre": "Ti6", "centre's_charge": 1.61, "centre's_neighbours": [{"atoms": "Ti6–O5", "group": "OH(Ti), which leaves", "length_ang": 2.924, "bond_order": 0.06, "charge": -0.77, "hydrogen_bonds_accepted": 0}, {"atoms": "Ti6–F7", "group": "F", "length_ang": 1.897, "bond_order": 0.58, "charge": -0.56, "hydrogen_bonds_accepted": 1, "angle_from_the_leaving_atom": 85}, {"atoms": "Ti6–F8", "group": "F", "length_ang": 1.861, "bond_order": 0.65, "charge": -0.57, "hydrogen_bonds_accepted": 0, "angle_from_the_leaving_atom": 66}, {"atoms": "Ti6–F9", "group": "F", "length_ang": 1.843, "bond_order": 0.71, "charge": -0.56, "hydrogen_bonds_accepted": 0, "angle_from_the_leaving_atom": 81}, {"atoms": "Ti6–O10", "group": "OH", "length_ang": 1.904, "bond_order": 0.72, "charge": -0.82, "hydrogen_bonds_accepted": 1, "angle_from_the_leaving_atom": 77}, {"atoms": "Ti6–O12", "group": "OH", "length_ang": 1.808, "bond_order": 1.03, "charge": -0.75, "hydrogen_bonds_accepted": 0, "angle_from_the_leaving_atom": 174}]}, {"point": "the products' complex", "molecules": "TiH₅O₃F₃ + TiH₆O₅", "free_energy_at_25_C_kJ_per_mol": {"ωB97M-V": -18.8, "PBE0-D3(BJ)": -1.4, "r²SCAN-D4": -20.5, "LC-ωPBE-D3(BJ)": -6.5, "ωB97M-V in C-PCM": -29.3}, "energy_without_thermal_terms_by_ωB97M-V_kJ_per_mol": -75.4, "centre": "Ti6", "centre's_charge": 1.59, "centre's_neighbours": [{"atoms": "Ti6–O5", "group": "OH(Ti), which leaves", "length_ang": 5.899, "bond_order": 0, "charge": -0.75, "hydrogen_bonds_accepted": 0}, {"atoms": "Ti6–F7", "group": "F", "length_ang": 1.84, "bond_order": 0.71, "charge": -0.55, "hydrogen_bonds_accepted": 0}, {"atoms": "Ti6–F8", "group": "F", "length_ang": 1.878, "bond_order": 0.6, "charge": -0.55, "hydrogen_bonds_accepted": 1}, {"atoms": "Ti6–F9", "group": "F", "length_ang": 1.826, "bond_order": 0.75, "charge": -0.53, "hydrogen_bonds_accepted": 0}, {"atoms": "Ti6–O10", "group": "OH₂", "length_ang": 2.163, "bond_order": 0.31, "charge": -0.73, "hydrogen_bonds_accepted": 0}, {"atoms": "Ti6–O11", "group": "OH₂", "length_ang": 2.341, "bond_order": 0.2, "charge": -0.73, "hydrogen_bonds_accepted": 0}, {"atoms": "Ti6–O12", "group": "OH", "length_ang": 1.762, "bond_order": 1.21, "charge": -0.7, "hydrogen_bonds_accepted": 0}]}], "barrier": {"at_25_C_kJ_per_mol": {"ωB97M-V": 48.5, "PBE0-D3(BJ)": 46.1, "r²SCAN-D4": 47.3, "LC-ωPBE-D3(BJ)": 47.4, "ωB97M-V in C-PCM": 53.2}, "range_over_the_methods_kJ_per_mol": 7.1, "that_range_as_percent_of_ωB97M-V's_barrier": 15, "by_ωB97M-V_it_runs": "from the reactants' complex to saddle 1", "its_parts_by_ωB97M-V_kJ_per_mol": {"energy_in_a_vacuum": 63.2, "the_continuum": -12.8, "zero_point_energy": -4.5, "thermal_enthalpy": -2.8, "minus_T_times_entropy": 5.4}, "the_same_rise_by_the_structures'_B3LYP-D4_kJ_per_mol": 44.1}, "rates": [{"celsius": 25, "barrier_by_ωB97M-V_kJ_per_mol": 48.5, "log10_of_the_rate_per_second_in_pure_water": {"ωB97M-V": 4.3, "PBE0-D3(BJ)": 4.7, "r²SCAN-D4": 4.5, "LC-ωPBE-D3(BJ)": 4.5, "ωB97M-V in C-PCM": 3.5}}, {"celsius": 80, "barrier_by_ωB97M-V_kJ_per_mol": 49.4, "log10_of_the_rate_per_second_in_pure_water": {"ωB97M-V": 5.6, "PBE0-D3(BJ)": 5.9, "r²SCAN-D4": 5.7, "LC-ωPBE-D3(BJ)": 5.7, "ωB97M-V in C-PCM": 4.9}}, {"celsius": 160, "barrier_by_ωB97M-V_kJ_per_mol": 50.9, "log10_of_the_rate_per_second_in_pure_water": {"ωB97M-V": 6.8, "PBE0-D3(BJ)": 7.1, "r²SCAN-D4": 7.0, "LC-ωPBE-D3(BJ)": 7.0, "ωB97M-V in C-PCM": 6.3}}], "net_reaction": {"about": "That bond's reaction with the neutral reagent, between separate molecules in the continuum with no explicit water, each at 1 mol/L but for water, which is pure. Against eight measured equilibria, ωB97M-V's net reactions are 28 kJ/mol (109%) too favourable for the four in which HF replaces a borate's OH, and 6 (47%) off on average for the rest.", "smiles": "O + [OH][Ti]([OH])([OH])[O][Ti]([F])([F])[F] >> [OH][Ti]([F])([F])[F] + [OH][Ti]([OH])([OH])[OH]", "free_energy_at_25_C_kJ_per_mol": {"ωB97M-V": 13.9, "PBE0-D3(BJ)": 16.8, "r²SCAN-D4": 15.3, "LC-ωPBE-D3(BJ)": 16.0, "CCSD(T)": 23.9, "ωB97M-V in C-PCM": 13.5}, "energy_without_thermal_terms_by_ωB97M-V_kJ_per_mol": 42.5}, "starts_in_the_search": 11848, "series": ["MF₃–OM(OH)₃, in which what changes is the element M", "TiF₃–OTi(OH)₃ with each etchant"], "structures_ang": {"the separate cluster": ["O -1.407 1.266 -1.791", "Ti -0.388 0.017 -0.986", "O 1.245 -0.061 -1.739", "O -1.182 -1.597 -1.048", "O -0.177 0.498 0.816", "Ti 0.642 0.238 2.329", "F 2.309 0.868 2.196", "F -0.246 1.099 3.619", "F 0.688 -1.515 2.678", "H -2.267 1.127 -2.221", "H 1.584 0.486 -2.467", "H -0.802 -2.424 -1.386"], "the reactants' complex": ["O -1.657 -1.271 0.482", "Ti 0.058 -1.287 1.265", "O 0.316 -3.090 1.481", "O -0.360 -0.870 3.002", "O 0.395 0.546 0.686", "Ti 0.154 1.759 -0.538", "F 0.663 0.682 -2.014", "F 1.752 2.660 -0.507", "F -0.767 3.067 0.392", "O -1.818 0.916 -0.954", "O 0.915 -1.695 -0.793", "O -0.470 3.124 -2.290", "O 2.242 -1.125 1.704", "H -2.016 -2.093 0.115", "H 0.869 -3.700 0.970", "H -0.675 0.013 3.252", "H -2.568 1.465 -0.677", "H -1.892 0.052 -0.442", "H 0.474 -2.418 -1.264", "H 0.848 -0.906 -1.379", "H -1.220 3.714 -2.110", "H -0.687 2.676 -3.123", "H 2.656 -0.339 1.313", "H 2.788 -1.879 1.429"], "saddle 1": ["O -0.677 -0.669 -1.403", "Ti 1.307 -0.783 -0.651", "O 1.000 1.396 -0.696", "O 3.045 -0.442 -0.276", "O 0.559 -0.875 1.027", "Ti -1.755 0.669 1.926", "F -1.220 1.926 0.610", "F -0.173 1.064 2.822", "F -1.979 -0.815 2.995", "O -2.440 -0.335 0.459", "O 1.638 -0.249 -2.807", "O -3.074 1.690 2.626", "O 1.433 -2.534 -1.141", "H -0.863 -0.095 -2.162", "H 1.713 1.918 -0.298", "H 3.503 0.372 -0.015", "H -2.805 -1.205 0.684", "H -1.406 -0.518 -0.713", "H 2.312 -0.793 -3.247", "H 1.905 0.673 -2.952", "H -3.787 1.321 3.173", "H 0.899 -0.313 1.745", "H 0.697 -3.073 -1.472", "H 0.168 1.669 -0.234"], "the products' complex": ["O 1.475 -0.542 1.111", "Ti 2.243 0.767 0.003", "O 1.373 1.053 -1.644", "O 3.207 2.134 0.768", "O 3.628 -0.227 -0.605", "Ti -2.268 -0.398 -0.725", "F -2.780 -2.058 -1.331", "F -1.878 0.906 0.569", "F -3.711 0.480 -1.417", "O -0.889 -1.551 0.480", "O -3.725 -1.009 1.001", "O -1.025 0.045 -1.894", "O 0.536 1.991 0.701", "H 2.025 -1.315 1.319", "H 1.862 0.793 -2.441", "H 4.162 2.031 0.911", "H -0.002 -1.143 0.715", "H -0.698 -2.436 0.132", "H -3.401 -0.804 1.893", "H -3.939 -1.956 1.019", "H -0.100 0.445 -1.801", "H 3.645 -1.103 -1.022", "H 0.629 2.299 1.617", "H -0.367 1.598 0.642"]}, "run_times": ["search by a learned potential (OrbMol-v2) plus a model of solvation (24 atoms): 544 s on 32 vCPUs (Intel Xeon).", "convergence of saddles, with the descents to their ends, by B3LYP-D4 in C-PCM water, in PySCF, 2 runs (24 atoms): 745 to 1,082 s each on 8 vCPUs (Intel Xeon).", "relaxation of the lowest candidates by B3LYP-D4 in C-PCM water, in PySCF, 5 runs (12 to 24 atoms): 342 to 826 s each on 8 vCPUs (AMD EPYC).", "search by a learned potential (OrbMol-v2) plus a model of solvation, 5 runs (12 to 24 atoms): 110 to 903 s each on 16 vCPUs (AMD EPYC).", "vibrations by B3LYP-D4 in C-PCM water, in PySCF, 5 runs (12 to 24 atoms): 224 to 1,275 s each on 16 vCPUs (AMD EPYC, Intel Xeon).", "def2-TZVPD single points in PySCF, in four functionals in SMD water, and in ωB97M-V also in C-PCM and a vacuum, 6 runs (24 atoms): 698 to 1,038 s each on 8 vCPUs (AMD EPYC, Intel Xeon).", "relaxation of the lowest candidates by B3LYP-D4 in C-PCM water, in PySCF, 4 runs (3 to 12 atoms): 17 to 163 s each on 4 vCPUs (AMD EPYC).", "vibrations by B3LYP-D4 in C-PCM water, in PySCF, 4 runs (3 to 12 atoms): 7 to 235 s each on 4 vCPUs (AMD EPYC, Intel Xeon).", "search by a learned potential (OrbMol-v2) plus a model of solvation, 3 runs (3 to 9 atoms): 10 to 205 s each on 4 vCPUs (AMD EPYC, Intel Xeon).", "def2-TZVPD single points in PySCF, in four functionals in SMD water, and in ωB97M-V also in C-PCM and a vacuum, 5 runs (3 to 12 atoms): 18 to 617 s each on 4 vCPUs (AMD EPYC)."]}